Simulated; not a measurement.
{"formula": "ScPSe3S", "space_group": "P-1", "property": "electric field gradients and quadrupole couplings", "method": {"name": "r²SCAN+rVV10", "program": "dft", "known_error": "In our tests on 74 crystals, 83 quadrupole couplings of various elements lay typically 10% from the measured ones, and within 25% four times in five, though small ones can be far off."}, "notes": ["The gradients are for atoms at rest. Vzz is the tensor's principal value of largest size. A coupling is the size of eQVzz/h, for the isotope's tabulated quadrupole moment Q (Stone, IAEA, INDC(NDS)-0833, 2021). A site's number counts its element's sites in the structure's order.", "The remaining notes are on the crystal's structure and ground state.", "The gap in r²SCAN+rVV10 is typically 20 to 30% too narrow, by our tests."], "structure": {"cell": {"a": 6.38, "b": 6.663, "c": 6.867, "alpha": 86.74, "beta": 88.55, "gamma": 82.92}, "sites": [["Sc", "2i", 0.2025, 0.1953, 0.0612], ["P", "2i", 0.3036, 0.7622, 0.8062], ["Se", "2i", 0.1013, 0.5218, 0.7656], ["Se", "2i", 0.3986, 0.7786, 0.113], ["Se", "2i", 0.4156, 0.2591, 0.3787], ["S", "2i", 0.0843, 0.0142, 0.753]], "relaxed_in": "r²SCAN+rVV10", "starting_structure": "a calculated one from the Open Quantum Materials Database"}, "values": {"sites": {"Sc": {"Vzz_1e21_V_per_m2": -1.78, "asymmetry": 0.46, "Vzz_axis": "at 22° to its shortest bond (to S)", "isotope": "45Sc", "quadrupole_coupling_size_MHz": 9.45, "highest_NQR_line_MHz": 1.98}, "P": {"Vzz_1e21_V_per_m2": -1.45, "asymmetry": 0.24}, "Se1": {"Vzz_1e21_V_per_m2": 41.1, "asymmetry": 0.14}, "Se2": {"Vzz_1e21_V_per_m2": 40.8, "asymmetry": 0.16}, "Se3": {"Vzz_1e21_V_per_m2": 44.1, "asymmetry": 0.16}, "S": {"Vzz_1e21_V_per_m2": 16.5, "asymmetry": 0.14, "isotope": "33S", "quadrupole_coupling_size_MHz": 27.7, "highest_NQR_line_MHz": 13.9}}}, "ground_state": {"method": "r²SCAN+rVV10", "program": "dft", "energy_above_hull_meV_per_atom": 1, "magnetic_order": "none"}, "run_times": {"this_property": ["r²SCAN+rVV10 single point with electric field gradients (12 atoms, 144 k-points): 11 s on 16 vCPUs (AMD EPYC)."]}}